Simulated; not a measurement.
{"formula": "ZnCO3", "space_group": "R-3c", "property": "point defect", "of": {"defect": "F on O's site"}, "method": {"name": "r²SCAN supercell at one k-point, searched from several starting structures in PBEsol, relaxed in VASP, given its energies by single points in our DFT code, corrected for its size, and set against HSE06's band edges", "program": "VASP 6.6.1 for the supercells' structures, with our DFT code for their energies, our DFT code for the band edges and the permittivity, and pydefect 0.10.1 for the correction", "known_error": "Twenty donors' levels were 0.15 eV from measured ones on average, but the seven deeper than 0.1 eV were 0.4 off and the worst 1.4; formation energies were 0.5 eV off for Schottky and Frenkel pairs, nearly all in halides, and a like calculation of neutral oxygen vacancies was 0.8 eV off. All those tests but the oxygen vacancies' had VASP's energies for the supercells, and not our DFT code's. The cells weren't relaxed again in our DFT code, which would usually change the energies only slightly. A capture's relaxation and emission peak are more sensitive to that."}, "notes": ["Charges from +1 to −1 were calculated, in a supercell of 110 atoms whose images lie 10.3 Å apart. There, at one mean-value k-point, away from Γ, VASP relaxed ten defect structures with PBEsol, and then, with r²SCAN, the best at each charge that the defect held. A relaxation stops, often at its first step in the second functional, once it is predicted to gain under 4 meV more in the first or 8 meV in the second, and that gain is counted. One that runs out of steps may have up to 50 meV left. The size correction (after Kumagai and Oba) uses a static permittivity of 8.9 to 10.1 by axis.", "The remaining notes are on the crystal's structure and ground state.", "The gap in r²SCAN is typically 20 to 30% too narrow, by our tests."], "caution": "Some of these results are doubtful; see the notes after them.", "structure": {"cell": {"a": 4.65, "c": 14.959}, "sites": [["Zn", "6b", 0, 0, 0], ["C", "6a", 0, 0, 0.25], ["O", "18e", 0.2763, 0, 0.25]], "relaxed_in": "r²SCAN", "starting_structure": "a measured one from the Crystallography Open Database"}, "values": {"host_band_gap_eV": 5.83, "stable_charges": [1, 0, -1], "transition_levels": [{"charges": "+1/0", "above_valence_band_eV": 4.06, "below_conduction_band_eV": 1.77}, {"charges": "0/-1", "above_valence_band_eV": 4.26, "below_conduction_band_eV": 1.56}], "formation_energy_with_fermi_level_at_valence_band_top_eV": {"+1": -1.15, "0": 2.91, "-1": 7.17}, "formation_energy_with_fermi_level_in_mid_gap_eV": 1.76, "growth_for_these_energies": {"favours_the_defect": "most", "chemical_potentials_from_elements_at_0_K_eV": {"F": -3.02, "O": -2.05}, "in_equilibrium_with": ["elemental C", "solid CO₂ from the Materials Project", "solid ZnF₂ from the Materials Project"]}, "unpaired_electrons": {"+1": 0, "0": 1, "-1": 0}, "capture_of_a_carrier": {"charge_before": 0, "captures": "hole", "zero_phonon_line_eV": 4.06, "relaxation_energy_eV": 2.62, "mean_phonon_energy_meV": 71, "huang_rhys_factor": 37.0, "classical_barrier_to_nonradiative_capture_eV": 0.2, "emission_peak_if_radiative_eV": 1.44, "emission_width_at_300_K_eV": 1.08}}, "ground_state": {"method": "r²SCAN", "program": "our DFT code", "energy_above_hull_meV_per_atom": 0, "magnetic_order": "none"}, "notes_on_the_results": {"notes": ["Aligned by the mean electrostatic potential, HSE06's valence-band top lies 0.97 eV below r²SCAN's, and its conduction-band bottom 0.48 eV above r²SCAN's, whose gap is 4.37 eV with the supercell's settings. Unless it is said below, a deep level stays put while those edges move, so its depth changes by that edge's shift.", "The formation energies and levels are from single points in our DFT code with r²SCAN, at the same k-point, on the structures that VASP relaxed: the perfect cell's and the defect's at charges of +1, 0 and −1. The elements' energies are our DFT code's too, as the chemical potentials are. The structures, the spins, the orbitals that decide which states count and the relaxation that follows a capture are VASP's. So are r²SCAN's own gap and band edges above, and the energy by which the perfect crystal traps a carrier, which therefore compares only roughly with the energies here.", "At a charge of +1, it has 1 C at 1.41 Å, where O had 1 C at 1.29 Å. At a charge of 0, with one unpaired electron and 58% of the atoms' spin on one C, it has 2 Zn at 2.00 Å and 1 C at 1.99 Å, where O had 1 C at 1.29 Å and 2 Zn at 2.11 Å, and lies 0.3 Å off the site. At a charge of −1, it has 2 Zn at 1.85 to 1.98 Å and 1 C at 2.20 Å, where O had 1 C at 1.29 Å and 1 Zn at 2.11 Å, and lies 0.8 Å off the site.", "At a charge of 0 the defect can capture a hole from the valence-band top, which frees 4.06 eV. The atoms then move, by 3.6 amu^½ Å in mass-weighted distance, and give 2.62 eV to phonons, so the emission peaks at 1.44 eV. Of that relaxation, 0.35 eV is the correction for the cell's size, mostly for the ions' polarisation beyond it. The motion and its forces are only those within the cell. By the forces that set off that motion, the phonons' mean energy is 71 meV, and so the Huang–Rhys factor is 37. That makes the band 1.01 eV wide at half its height in the cold, and 1.08 eV at 300 K. The two states' parabolas cross 0.20 eV up, which is the classical barrier to capture without light. Any error in HSE06's gap passes into these energies. Stiff modes rule the phonons' mean energy, so the Huang–Rhys factor is a lower bound. The hole is taken from its band's edge, though by this method it first traps itself in this crystal, by 0.37 eV, which would lower the zero-phonon line by as much. In our tests in GaN, this method's emission peaks were 0.15 to 0.9 eV too low.", "F₂ and O₂ are taken as no richer than at 1000 K and 1 bar, and all else is at 0 K. With the Fermi level less than 1.15 eV above the valence-band top its energy is below zero, so it would form until it had pushed the Fermi level back.", "The charge 0 is stable by only 0.10 eV, which is within this method's error, so it may not be stable at all. Only the nearest neighbours are listed, so longer bonds may be left out. HSE06 often makes so wide a gap too narrow, by a few tenths of an eV or, in the widest, by over 2 eV, so levels may lie further from one edge or both than is given, and one just inside the true gap may be missed. The edges' error also passes into the formation energies of charged states, and of those with a shallow or localised carrier.", "The remaining notes are on the crystal's structure and ground state.", "Learned potentials relaxed some other structures of this formula and put them higher, and DFT didn't calculate them, so one may still be lower."]}, "run_times": {"this_property": ["Our DFT code, r²SCAN single point, 5 runs: from 6 s (10 atoms, 100 k-points) to 52 s (110 atoms, 1 k-point, spin-polarised) on 4 vCPUs, summing to 2.5 min.", "Our DFT code, HSE06 single point with band energies (10 atoms, 4×4×4 k-mesh, bands at 2 k-points): 12 s on 16 vCPUs (AMD EPYC).", "Our DFT code, r²SCAN single point with band energies (10 atoms, 200 k-points, bands at 4 k-points): 6 s on 4 vCPUs (AMD EPYC).", "Our DFT code, r²SCAN DFPT Γ-point phonons, permittivity and Born charges with their ground state (10 atoms, 100 k-points, further k-points of its own for the field's response): 12 s on 16 vCPUs (AMD EPYC).", "pydefect, finite-size charge corrections, 11 runs: 2 to 3 s each on 4 vCPUs (AMD EPYC), summing to 23 s.", "Its runs, timed or not, include those on the perfect crystal, and any on an element, but not those behind its hull of competing phases."]}}